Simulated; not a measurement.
{"formula": "ZnAl4S7", "space_group": "Pmn2_1", "property": "lattice thermal conductivity", "of": {"temperature_K": 300}, "method": {"name": "the phonons' Boltzmann equation with three-phonon, four-phonon and isotope scattering, and wave-like tunnelling between branches, on forces from r²SCAN+rVV10", "program": "The DFT code, phono3py 4.13 and FourPhonon 1.3, with our own scripts for the force constants", "known_error": "In our test of r²SCAN near 300 K on 44 crystals that are bonded in three dimensions, it lay typically 13% above single crystals' measured values and 50% above polycrystals', and one in ten was off by a factor of 2."}, "notes": ["The crystal is taken as perfectly ordered, and any mixing of its elements on one kind of site, as in a solid solution, would usually lower the conductivity, and greatly if their masses differ widely.", "The conductivity is a mean over directions, for the perfect lattice as it is at 0 K, whether or not that survives to this temperature.", "The force constants were fitted to the forces in 70 randomly displaced supercells, with Born charges found by perturbation theory with r²SCAN.", "The strongest bonds set the cubic forces' share, which says little of a loosely held atom.", "The carriers' medians are weighted by the heat that each mode carries, and that of the free path needn't be the product of the other two. These medians follow whichever modes still carry the heat, so more scattering can raise them.", "Branches are counted from the lowest at each wavevector.", "The phonons' mesh has 243 wavevectors, and a listed mode's share of the heat is that of all its equivalent wavevectors together. The modes nearest Γ also stand for the longer waves that the mesh misses, so their shares, and those of the lowest frequencies, depend on the mesh. The four-phonon rates are sampled at random, so the lifetime and share of a mode that is scattered mostly that way can be far off.", "Tunnelling between branches is in the conductivity, and is left out of the shares of the heat and of the medians.", "An element's sites are numbered in the order in which the structure lists them.", "Wavevectors q are in the reciprocal axes of the conventional cell.", "The remaining notes are on the crystal's structure and ground state.", "The gap in r²SCAN+rVV10 is typically 20 to 30% too narrow, by our tests."], "structure": {"cell": {"a": 14.886, "b": 6.386, "c": 6.079}, "sites": [["Zn", "2a", 0, 0.2528, 0], ["Al", "4b", 0.1247, 0.3486, 0.4617], ["Al", "4b", 0.2431, 0.8255, 0.4611], ["S", "2a", 0, 0.166, 0.3577], ["S", "4b", 0.1219, 0.6708, 0.3404], ["S", "4b", 0.1299, 0.3292, 0.8344], ["S", "4b", 0.2473, 0.1646, 0.3388]], "relaxed_in": "r²SCAN+rVV10", "starting_structure": "a calculated one from the Materials Project"}, "values": {"conductivity_W_per_m_K": 3.3, "conductivity_by_axis_W_per_m_K": {"a": 2.4, "b": 3.0, "c": 4.4}, "isotopically_pure_conductivity_W_per_m_K": 3.3, "conductivity_in_100_nm_grains_W_per_m_K": 2.1, "conductivity_by_axis_within_one_100_nm_grain_W_per_m_K": {"a": 1.6, "b": 1.9, "c": 2.8}, "frequency_below_which_heat_is_carried_in_100_nm_grains_cm-1": {"50%": 58, "90%": 199}, "percent_of_heat_by_the_lowest_three_branches_in_100_nm_grains": 45, "lattice_thermal_diffusivity_mm2_per_s": 2.2, "isochoric_heat_capacity_MJ_per_m3_K": 1.45, "heat_carriers": {"median_free_path_nm": 60, "median_speed_km_per_s": 2.5, "median_lifetime_ps": 21, "percent_of_heat_capacity_that_carries_half_the_heat": 0.61}, "frequency_below_which_heat_is_carried_cm-1": {"50%": 39, "90%": 163}, "percent_of_heat_by_frequency_cm-1": {"0 to 50": 63, "50 to 100": 18, "100 to 150": 6, "150 to 200": 6, "200 to 250": 1, "250 to 300": 1, "over 300": 4}, "percent_of_heat_by_branch": {"1": 19, "2": 30, "3": 13, "4": 6, "5": 5, "6": 2, "7 to 72": 25}, "modes_that_carry_the_most_heat": [{"branch": 2, "at": "q = (0, 0, 1/9)", "equivalent_wavevectors": 2, "frequency_cm-1": 18, "speed_km_per_s": 2.9, "lifetime_ps": 140, "percent_of_heat": 3.9}, {"branch": 2, "at": "q = (0, 1/9, 0)", "equivalent_wavevectors": 2, "frequency_cm-1": 15, "speed_km_per_s": 2.5, "lifetime_ps": 180, "percent_of_heat": 3.6}, {"branch": 3, "at": "q = (0, 0, 1/9)", "equivalent_wavevectors": 2, "frequency_cm-1": 37, "speed_km_per_s": 5.7, "lifetime_ps": 33, "percent_of_heat": 3.5}, {"branch": 2, "at": "q = (1/3, 0, 0)", "equivalent_wavevectors": 2, "frequency_cm-1": 24, "speed_km_per_s": 3.1, "lifetime_ps": 81, "percent_of_heat": 3.5}, {"branch": 2, "at": "q = (1/3, 1/9, 0)", "equivalent_wavevectors": 4, "frequency_cm-1": 28, "speed_km_per_s": 2.9, "lifetime_ps": 57, "percent_of_heat": 3.1}, {"branch": 3, "at": "q = (0, 1/9, 1/9)", "equivalent_wavevectors": 4, "frequency_cm-1": 39, "speed_km_per_s": 4.7, "lifetime_ps": 25, "percent_of_heat": 3.0}, {"branch": 2, "at": "q = (0, 1/9, 1/9)", "equivalent_wavevectors": 4, "frequency_cm-1": 29, "speed_km_per_s": 3.2, "lifetime_ps": 50, "percent_of_heat": 2.9}, {"branch": 1, "at": "q = (1/3, 1/9, 1/9)", "equivalent_wavevectors": 8, "frequency_cm-1": 31, "speed_km_per_s": 2.6, "lifetime_ps": 34, "percent_of_heat": 2.7}], "heat_capacity_weighted_anharmonic_linewidth_percent_of_frequency": 1.3, "cubic_forces_at_classical_thermal_displacements_percent_of_harmonic": 17, "four_phonon_percent_of_heat_carrying_phonons_scattering": 15, "tunnelling_percent_of_conductivity": 7}, "ground_state": {"method": "r²SCAN+rVV10", "program": "dft", "energy_above_hull_meV_per_atom": 102, "magnetic_order": "none"}, "notes_on_the_results": {"notes": ["The conductivity would be 19% higher without four-phonon scattering, and 1% lower in the relaxation-time approximation.", "Our own correction for the longest sound waves, which phono3py's mesh samples poorly, gives 16% of the conductivity.", "The grains' walls are taken to scatter every phonon. The conductivity in grains includes 0.22 W/(m K) of tunnelling, which was calculated again with the walls' scattering added to the modes' widths. The values by axis within one grain include tunnelling.", "Tunnelling isn't calculated again for the mean values without four-phonon scattering and with one isotope of each element, but is held at 0.22 W/(m K).", "By the fitted force constants, the lowest optical mode at Γ is 43 cm⁻¹, moving the atoms mostly along b, with 68% of its kinetic energy on S (30% on S3 and 21% on S4) and 31% on Al (18% on Al2 and 13% on Al1); and the lowest mode of the waves that double the cell, at q = (1/2, 0, 0), is 25 cm⁻¹, moving the atoms mostly along b, with 59% of its kinetic energy on S (19% on S3 and 17% on S4), 27% on Al (14% on Al2 and 13% on Al1) and 15% on Zn. Under 40 cm⁻¹ the fit can be off by tens of cm⁻¹, and can hide a weak instability. A mode can be low because its atoms are heavy, so these shares needn't show which atom is held most loosely.", "A separate calculation of its harmonic spectrum, by frozen waves, found no imaginary mode at its own wavevectors."]}, "run_times": {"this_property": ["Drawing of randomly displaced supercells: 3 s on 4 vCPUs (AMD EPYC).", "r²SCAN+rVV10 single point, 74 runs: from 6 s (72 atoms, 3 k-points) to 66 s (120 atoms, 8 k-points) on 16 vCPUs, summing to 23 min.", "r²SCAN DFPT permittivity and Born charges with their ground state (24 atoms, 18 k-points, further k-points of its own for the field's response): 22 s on 16 vCPUs (AMD EPYC).", "phono3py and FourPhonon, phonon Boltzmann transport with three-phonon scattering and randomly sampled four-phonon processes, after a fit of force constants to given forces (24 atoms, 243 three-phonon q-points): 9.2 min on 16 vCPUs (Intel Xeon).", "Together these used 8.6 vCPU-hours."]}}